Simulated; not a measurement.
{"formula": "TaNi7", "space_group": "P-6m2", "property": "relaxed structure and formation energy", "method": {"name": "r²SCAN", "program": "dft", "known_error": "On magnetic metals in our tests, it missed measured formation enthalpies by 0.08 eV per atom and volumes by 2% on average. Its competing phases and elements may have used any of our builds. Put on one zero, their energies agreed within 0.13 meV per atom in nine of ten, but about one magnetic run in fifty ended in another state."}, "notes": ["A learned potential took the relaxation's first steps, and DFT finished it. No distortion of lower symmetry was looked for, except any that an order of spins or orbitals brings, so the crystal may be unstable against one.", "The values with spin–orbit coupling rest on a further run, with no atom moved and the spins started along c. All the others leave it out.", "The hull is built from a list of measured and predicted phases of these elements, in the same method. Most of those were relaxed by a learned potential and then loosely by DFT, which in a few left the potential's cell as it was.", "In our tests the cohesive energies of 22 transition metals missed by 0.4 eV per atom on average, and a compound carries its elements' errors in proportion.", "The states at the Fermi level are averaged over about 0.1 eV.", "A label such as Ni1 counts that element's sites, in the structure's order.", "The formation energy is relative to bcc Ta and ferromagnetic fcc Ni.", "Our list of phases has no other structure of this formula, so none was compared.", "r²SCAN can give a metal moments that are too large, or that the real one lacks, and can choose the wrong order."], "structure": {"cell": {"a": 5.044, "c": 4.087}, "sites": [["Ta", "1a", 0, 0, 0], ["Ni", "1d", "1/3", "2/3", 0.5], ["Ni", "3j", 0.4986, 0.5014, 0], ["Ni", "3k", 0.8272, 0.1728, 0.5]], "relaxed_in": "r²SCAN", "before_relaxation": {"source": "a calculated one from the Alexandria database", "space_group": "P-6m2", "cell": {"a": 5.114, "c": 4.117}, "sites": [["Ta", "1a", 0, 0, 0], ["Ni", "1d", "1/3", "2/3", 0.5], ["Ni", "3j", 0.4982, 0.5018, 0], ["Ni", "3k", 0.8276, 0.1724, 0.5]]}}, "values": {"formation_energy_eV_per_atom": -0.091, "energy_above_hull_meV_per_atom": 80, "cohesive_energy_eV_per_atom": 5.16, "band_gap_eV": 0.0, "states_at_fermi_level_per_eV_per_atom": 0.96, "unenhanced_sommerfeld_coefficient_mJ_per_K2_per_mol_of_atoms": 2.27, "density_g_per_cm3": 10.91, "volume_Å3_per_atom": 11.26, "magnetic_order": "antiferromagnetic", "kind_of_order_is_decided_in_this_method": true, "net_moment_μB_per_formula_unit": 0.0, "formation_energy_with_spin_orbit_eV_per_atom": -0.094, "band_gap_with_spin_orbit_eV": 0.0, "states_at_fermi_level_with_spin_orbit_per_eV_per_atom": 0.96, "dimensions_of_bonding": 3, "is_polar": false, "nearest_neighbours_Å": {"Ni–Ni": 2.43, "Ta–Ni": 2.52}, "neighbours": {"Ta": "12 Ni (6 at 2.52 and 6 at 2.54 Å) [anticuboctahedron]", "Ni1": "12 Ni (6 at 2.50 and 6 at 2.52 Å) [anticuboctahedron]", "Ni2": "10 Ni (8 at 2.50 and 2 at 2.54 Å) and 2 Ta at 2.52 Å [anticuboctahedron]", "Ni3": "10 Ni at 2.43 to 2.62 Å and 2 Ta at 2.54 Å [anticuboctahedron]"}, "lowest_mixture_of_other_formulas": [{"formula": "TaNi3", "space_group": "I4/mmm", "share_of_atoms": 0.5, "formation_energy_eV_per_atom": -0.341, "structure_is_from": "the Materials Project"}, {"formula": "Ni", "share_of_atoms": 0.5}], "energy_above_that_mixture_meV_per_atom": 80}, "notes_on_the_results": {"notes": ["The relaxed crystal is itself among the listed phases, one from Alexandria."]}, "run_times": {"relaxation_and_ground_state": ["The learned potential PET-OMat, first guess at the structure, which DFT may not use (8 atoms): 17 s on 4 vCPUs (AMD EPYC).", "r²SCAN single point, 11 runs: from 8 s (8 atoms, 441 k-points, light settings) to 92 s (8 atoms, 1,200 k-points, spin-polarised) on 4 vCPUs, summing to 6.9 min.", "r²SCAN relaxation, 2 runs (8 atoms, spin-polarised): 40 s (576 k-points, 5 steps) and 2.3 min (1,200 k-points, 4 steps) on 4 vCPUs (Intel Xeon).", "r²SCAN relaxation (16 atoms, 320 k-points, spin-polarised, 5 steps): 46 s on 16 vCPUs (AMD EPYC).", "r²SCAN single point with band energies (16 atoms, 600 k-points, bands at 125 k-points, spin-polarised): 2.0 min on 4 vCPUs (Intel Xeon 6975P-C).", "r²SCAN single point with density of states (16 atoms, 144 k-points, 1,152-point k-mesh for the density of states, spin-polarised): 62 s on 4 vCPUs (Intel Xeon 6975P-C).", "r²SCAN+SOC single point with density of states (16 atoms, 144 k-points, 1,152-point k-mesh for the density of states): 3.9 min on 4 vCPUs (Intel Xeon 6975P-C).", "Together these used 80 vCPU-minutes."]}}